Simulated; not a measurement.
{"formula": "Ba5Ir2O9", "space_group": "P321", "property": "dielectric response", "method": {"name": "r²SCAN perturbation theory, at 0 K", "program": "dft", "known_error": "In our tests against measurements, in r²SCAN, electronic permittivities over 5, in transition metals' compounds, were typically 16% too high (12 crystals), and static ones under 20 in those compounds were 13% off (10, mostly measured at room temperature)."}, "notes": ["In our tests on crystals that have gaps under 1.5 eV and no Pb or Bi, the electronic permittivity was up to 40% off.", "The indices and the reflectance, at normal incidence, hold well below the gap and above the vibrations, and the polarisability is by Clausius and Mossotti's relation. A single permittivity is a mean over directions, and the single index and the reflectance follow from the mean electronic permittivity. The principal indices are listed lowest first, and the birefringence is their spread.", "Tensors have x along a and y in the plane of a and b, and a Born tensor is that of the atom at its site's listed position, with a row for each direction of the field. An element's sites are numbered in the structure's order.", "The listed frequencies are harmonic, at Γ and transverse, with each degenerate set given once. Stability away from Γ wasn't calculated.", "The static permittivity is for a cell that keeps its shape, so it leaves out any part from a piezoelectric strain.", "The values leave out spin–orbit coupling."], "caution": "Some of these results are doubtful; see the notes after them.", "structure": {"cell": {"a": 10.173, "c": 8.882}, "sites": [["Ba", "1a", 0, 0, 0], ["Ba", "2d", "1/3", "2/3", 0.2463], ["Ba", "3e", 0.6342, 0, 0], ["Ba", "3f", 0.6717, 0, 0.5], ["Ba", "6g", 0.0335, 0.3371, 0.7351], ["Ir", "2c", 0, 0, 0.3598], ["Ir", "2d", "1/3", "2/3", 0.6052], ["Ir", "2d", "1/3", "2/3", 0.8854], ["O", "3f", 0.1596, 0, 0.5], ["O", "6g", 0.0076, 0.8402, 0.2272], ["O", "6g", 0.1604, 0.6503, 0.7455], ["O", "6g", 0.1802, 0.4966, 0.0182], ["O", "6g", 0.1816, 0.5028, 0.4724]], "relaxed_in": "r²SCAN", "starting_structure": "a guess, made by putting other elements into another crystal's structure, and relaxing or resizing it with learned potentials"}, "values": {"static_permittivity": 18.4, "electronic_permittivity": 5.28, "ionic_permittivity": 13.1, "refractive_index": 2.3, "principal_refractive_indices": [2.164, 2.164, 2.548], "birefringence": 0.384, "reflectance_below_the_gap": 0.155, "electronic_polarisability_Å3_per_formula_unit": 37.3, "static_permittivity_tensor": [[17.3, 0, 0], [0, 17.3, 0], [0, 0, 20.5]], "electronic_permittivity_tensor": [[4.68, 0, 0], [0, 4.68, 0], [0, 0, 6.49]], "born_charges_e": [{"site": "Ba1", "mean": 3.35, "tensor": [[1.91, 0, 0], [0, 1.91, 0], [0, 0, 6.23]]}, {"site": "Ba2", "mean": 3.29, "tensor": [[1.92, 0.01, 0], [-0.01, 1.92, 0], [0, 0, 6.03]]}, {"site": "Ba3", "mean": 3.05, "tensor": [[2.65, 0, 0], [0, 3.45, 0.8], [0, 1.25, 3.07]]}, {"site": "Ba4", "mean": 2.7, "tensor": [[3.12, 0, 0], [0, 3.09, -0.62], [0, -0.96, 1.89]]}, {"site": "Ba5", "mean": 2.86, "tensor": [[2.61, 0.1, -0.04], [0.05, 3.48, 0.31], [-0.05, 0.6, 2.49]]}, {"site": "Ir1", "mean": 2.32, "tensor": [[2.2, 0.05, 0], [-0.05, 2.2, 0], [0, 0, 2.57]]}, {"site": "Ir2", "mean": 2.57, "tensor": [[2.25, -0.04, 0], [0.04, 2.25, 0], [0, 0, 3.23]]}, {"site": "Ir3", "mean": 2.19, "tensor": [[1.92, 0.04, 0], [-0.04, 1.92, 0], [0, 0, 2.74]]}, {"site": "O1", "mean": -1.69, "tensor": [[-2.65, 0, 0], [0, -1.0, 0.07], [0, 0.11, -1.42]]}, {"site": "O2", "mean": -2.39, "tensor": [[-1.82, 0.45, 0.4], [0.5, -2.55, -0.62], [0.76, -1.08, -2.8]]}, {"site": "O3", "mean": -1.84, "tensor": [[-2.65, -0.07, -0.03], [-0.04, -1.15, 0.06], [-0.18, 0.05, -1.72]]}, {"site": "O4", "mean": -2.4, "tensor": [[-1.88, -0.39, 0.36], [-0.31, -2.3, 0.65], [0.67, 1.38, -3.03]]}, {"site": "O5", "mean": -2.28, "tensor": [[-1.68, -0.49, -0.4], [-0.48, -2.56, -0.66], [-0.66, -1.2, -2.61]]}], "infrared_active_frequencies_cm-1": [46, 51, 60, 66, 71, 71, 73, 75, 79, 82, 84, 86, 88, 99, 100, 104, 105, 110, 114, 116, 117, 121, 124, 128, 132, 134, 138, 150, 159, 172, 181, 184, 234, 236, 236, 249, 266, 284, 287, 296, 310, 311, 315, 321, 328, 329, 334, 335, 339, 342, 346, 356, 362, 406, 412, 419, 429, 435, 441, 449, 478, 484, 489, 495, 497, 513, 514, 535, 539, 561, 604, 628], "permittivity_that_each_adds": [0.22, 0.13, 0.04, 1.28, 0.03, 0.35, 0.02, 0.01, 0.38, 1.61, 0.01, 0.11, 0.07, 0.05, 0.01, 1.24, 0.02, 0.04, 0.13, 0.0, 0.71, 1.11, 0.03, 0.2, 0.12, 0.8, 0.0, 0.0, 0.0, 0.4, 0.03, 0.9, 0.0, 0.0, 0.04, 0.28, 0.05, 0.0, 0.0, 0.01, 0.0, 0.0, 0.04, 0.16, 0.04, 0.0, 0.11, 0.01, 0.11, 0.01, 0.01, 0.01, 0.03, 0.01, 0.0, 0.27, 0.21, 0.0, 0.25, 0.83, 0.02, 0.02, 0.11, 0.01, 0.01, 0.14, 0.12, 0.12, 0.01, 0.0, 0.01, 0.02], "other_optical_frequencies_cm-1": [58, 73, 90, 101, 105, 143, 182, 195, 230, 233, 256, 258, 347, 360, 403, 431, 449, 486, 500, 540, 600, 629], "highest_polar_longitudinal_frequency_cm-1": 633}, "ground_state": {"method": "r²SCAN", "program": "dft", "energy_above_hull_meV_per_atom": 0, "magnetic_order": "none"}, "notes_on_the_results": {"notes": ["The k-mesh may be coarse for the vibrations. It wasn't refined further, since a small error in their forces would change the static permittivity by under 4%.", "The least direct gap is only 0.50 eV in r²SCAN, whose gaps are usually too narrow, so the electronic permittivity and the figures that grow with it may be too large. In our tests r²SCAN's ε∞ was 7% above measurement in GaAs, but 29% in Cu₂O, whose band edge has d states.", "Of the 13.1 that the ions add to the mean permittivity, 1.61 comes from the vibration at 82 cm⁻¹ (kinetic energy 67% Ba and 26% Ir), 1.28 from that at 66 cm⁻¹ (81% Ba and 13% Ir) and 1.24 from that at 104 cm⁻¹ (64% Ba and 26% Ir). The lowest vibration that adds 0.1 or more is at 46 cm⁻¹ (44% Ir, 41% Ba and 15% O), and adds 0.22. The polar vibrations' mean frequency, weighted by what each adds and taken over inverse squares, is 102 cm⁻¹.", "The lowest optical vibration's kinetic energy is 44% Ir, 41% Ba and 15% O, and the highest one's 100% O.", "The remaining notes are on the crystal's structure and ground state.", "The ground state's band edges weren't searched for again with spin–orbit coupling, so its gap with that may be too wide.", "In r²SCAN, a gap as narrow as this crystal's is often half the real one, or less."]}, "run_times": {"this_property": ["r²SCAN DFPT Γ-point phonons, permittivity and Born charges with their ground state (48 atoms, 80 k-points, further k-points of its own for the field's response): 16 min on 16 vCPUs (AMD EPYC)."]}}